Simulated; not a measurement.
{"formula": "Hf4AlN2", "space_group": "Cmcm", "property": "relaxed structure and formation energy", "method": {"name": "r²SCAN", "program": "dft", "known_error": "On compounds other than oxides and halides in our tests, it missed measured formation enthalpies by 0.06 eV per atom and volumes by 1.6% on average. Its competing phases and elements may have used any of our builds. Put on one zero, their energies agreed within 0.13 meV per atom in nine of ten, but about one magnetic run in fifty ended in another state."}, "notes": ["A learned potential took the relaxation's first steps, and DFT finished it. No distortion of lower symmetry was looked for, except any that an order of spins or orbitals brings, so the crystal may be unstable against one.", "The values with spin–orbit coupling rest on a further run, with no atom moved. All the others leave it out.", "The hull is built from a list of measured and predicted phases of these elements, in the same method. Most of those were relaxed by a learned potential and then loosely by DFT, which in a few left the potential's cell as it was.", "In our tests the cohesive energies of 22 transition metals missed by 0.4 eV per atom on average, and a compound carries its elements' errors in proportion.", "The states at the Fermi level are averaged over about 0.1 eV.", "A label such as Hf1 counts that element's sites, in the structure's order.", "The formation energy is relative to hcp Hf, fcc Al and N₂ molecules.", "Our list of phases has no other structure of this formula, so none was compared."], "values": {"formation_energy_eV_per_atom": -1.228, "energy_above_hull_meV_per_atom": 71, "cohesive_energy_eV_per_atom": 6.74, "band_gap_eV": 0.0, "states_at_fermi_level_per_eV_per_atom": 0.35, "unenhanced_sommerfeld_coefficient_mJ_per_K2_per_mol_of_atoms": 0.83, "density_g_per_cm3": 12.07, "volume_Å3_per_atom": 15.11, "magnetic_order": "none", "formation_energy_with_spin_orbit_eV_per_atom": -1.229, "band_gap_with_spin_orbit_eV": 0.0, "states_at_fermi_level_with_spin_orbit_per_eV_per_atom": 0.33, "dimensions_of_bonding": 3, "is_polar": false, "nearest_neighbours_Å": {"Hf–N": 2.23, "Hf–Al": 2.69}, "neighbours": {"Hf1": "4 N at 2.33 Å, 2 Al at 3.11 Å and 12 Hf at 3.17 to 3.44 Å", "Hf2": "2 N at 2.24 Å (151° apart), 2 Al at 2.69 Å and 10 Hf (4 at 3.08, 2 at 3.31 and 4 at 3.44 Å)", "Hf3": "3 N (1 at 2.23 and 2 at 2.26 Å), 2 Al at 2.75 Å and 10 Hf at 2.95 to 3.34 Å", "Al": "8 Hf (2 at 2.69, 4 at 2.75 and 2 at 3.11 Å)", "N": "6 Hf at 2.23 to 2.33 Å [NHf₆ octahedron, angles 82 to 98°]"}, "shortest_distances_of_other_pairs_Å": {"Al–Al": 3.31}, "lowest_mixture_of_other_formulas": [{"formula": "Hf3AlN", "space_group": "Cmcm", "share_of_atoms": 0.714, "formation_energy_eV_per_atom": -1.051, "structure_is_from": "the Materials Project"}, {"formula": "HfN", "space_group": "P6_3/mmc", "share_of_atoms": 0.286, "formation_energy_eV_per_atom": -1.918, "structure_is_from": "OQMD"}], "energy_above_that_mixture_meV_per_atom": 71}, "structure": {"cell": {"a": 3.31, "b": 11.13, "c": 11.482}, "sites": [["Hf", "4a", 0, 0, 0], ["Hf", "4c", 0, 0.4163, 0.25], ["Hf", "8f", 0, 0.2633, 0.6057], ["Al", "4c", 0, 0.1072, 0.25], ["N", "8f", 0, 0.3667, 0.0607]], "relaxed_in": "r²SCAN", "before_relaxation": {"source": "a calculated one from the Alexandria database", "space_group": "Cmcm", "cell": {"a": 3.323, "b": 11.152, "c": 11.561}, "sites": [["Hf", "4a", 0, 0, 0], ["Hf", "4c", 0, 0.4154, 0.25], ["Hf", "8f", 0, 0.2623, 0.605], ["Al", "4c", 0, 0.108, 0.25], ["N", "8f", 0, 0.3662, 0.0606]]}}, "notes_on_the_results": {"notes": ["Through its 4 N, Hf1 shares edges with 4 Hf, and corners with 12 Hf (Hf–N–Hf 94 to 176°). Through its 2 N, Hf2 shares corners with 10 Hf (Hf–N–Hf 86 to 163°). Through its 3 N, Hf3 shares edges with 3 Hf, and corners with 9 Hf (Hf–N–Hf 86 to 176°). That count leaves out Al.", "The HfN in the mixture lies 39 meV per atom below a measured form, which is in space group Fm-3m (COD 1539063).", "No lower state came from starting with parallel spins."]}, "run_times": {"relaxation_and_ground_state": ["The learned potential PET-MAD, first guess at the structure, which DFT may not use (14 atoms): 19 s on 4 vCPUs (AMD EPYC).", "r²SCAN single point (14 atoms, 48 k-points, spin-polarised): 5 s on 16 vCPUs (AMD EPYC).", "r²SCAN single point, 4 runs (14 atoms): from 11 s (225 k-points, light settings) to 51 s (450 k-points) on 4 vCPUs (Intel Xeon), summing to 2.2 min.", "r²SCAN relaxation (14 atoms, 192 k-points, 5 steps): 12 s on 16 vCPUs (AMD EPYC).", "r²SCAN single point with band energies (14 atoms, 240 k-points, bands at 206 k-points): 89 s on 4 vCPUs (Intel Xeon Platinum 8488C).", "r²SCAN single point with density of states (14 atoms, 96 k-points, 768-point k-mesh for the density of states): 38 s on 16 vCPUs (Intel Xeon).", "r²SCAN+SOC single point with density of states (14 atoms, 96 k-points, 768-point k-mesh for the density of states): 80 s on 16 vCPUs (AMD EPYC).", "Together these used 52 vCPU-minutes."]}}